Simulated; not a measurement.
{"formula": "In8As7P", "space_group": "F-43m", "property": "self-trapping of a carrier as a small polaron", "of": {"carrier": "electron"}, "method": {"name": "r²SCAN+rVV10 supercell at one k-point, searched from several distortions in PBEsol, with the carrier's self-interaction avoided by taking its energy from an orbital of the distorted, neutral cell and its forces from a run with a twentieth of it", "program": "VASP 6.6.1, with our DFT code for the permittivities", "known_error": "In 34 cases in oxides and halides, of which only three were free holes, it agreed with measurement on whether a carrier traps itself."}, "notes": ["A starting distortion around a single atom was calculated for In, and for no other element.", "Only a few of the crystal's bonds and sites were distorted, so a trap elsewhere isn't ruled out."], "caution": "The crystal's structure or ground state is in some doubt; see the notes after the results.", "structure": {"cell": {"a": 12.114}, "sites": [["In", "16e", 0.1251, 0.1251, 0.1251], ["In", "16e", 0.6228, 0.6228, 0.6228], ["As", "4a", 0, 0, 0], ["As", "24g", 0.5004, 0.25, 0.25], ["P", "4b", 0.5, 0.5, 0.5]], "relaxed_in": "r²SCAN+rVV10", "starting_structure": "an ordered model of a disordered alloy, made by putting other elements into a structure from the Materials Project or the Crystallography Open Database and relaxing it with the learned potential PET-OMat"}, "values": {"trapping_energy_eV": 0.0}, "ground_state": {"method": "r²SCAN+rVV10", "program": "our DFT code", "energy_above_hull_meV_per_atom": 2, "magnetic_order": "none"}, "notes_on_the_results": {"notes": ["The supercell has 64 atoms, and its images lie 12.1 Å apart. In that cell, at one mean-value k-point, away from Γ, VASP relaxed three starting distortions with PBEsol, in which none bound the electron, and then the likeliest of them with r²SCAN+rVV10. In r²SCAN+rVV10, at that k-point, the undistorted cell's lowest empty orbital is 53% on In, 36% on As and 11% on P, counting only what lies within spheres about the atoms, which would miss much of it if it is s-like.", "No self-trapped electron was found. From the likeliest starting structure it spread too far to count as localised in both functionals, even when the forces that it exerts on the atoms were artificially increased. So the trapping energy is given as 0. A large polaron, wider than the cell, isn't ruled out.", "The remaining notes are on the crystal's structure and ground state.", "In r²SCAN+rVV10, a gap as narrow as this crystal's is often half the real one, or less."]}, "run_times": {"this_property": ["Our DFT code, r²SCAN single point, 2 runs (16 atoms): 9 s (3×3×3 k-mesh) and 18 s (5×5×5 k-mesh) on 4 vCPUs (AMD EPYC).", "Our DFT code, r²SCAN single point with band energies (16 atoms, 4×4×4 k-mesh, bands at 32 k-points): 14 s on 16 vCPUs (AMD EPYC).", "Our DFT code, r²SCAN single point with band energies, 2 runs (16 atoms, 4×4×4 k-mesh, bands at 2 k-points): 13 to 15 s each on 4 vCPUs (AMD EPYC).", "Our DFT code, r²SCAN DFPT permittivity and Born charges with their ground state (16 atoms, 3×3×3 k-mesh): 91 s on 16 vCPUs (AMD EPYC).", "Our DFT code, r²SCAN DFPT Γ-point phonons with their ground state (16 atoms, 3×3×3 k-mesh): 12 min on 16 vCPUs (AMD EPYC)."]}}